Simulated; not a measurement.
{"formula": "NiIr8", "space_group": "I4/mmm", "property": "orbital make-up of the electronic states", "method": {"name": "r²SCAN, with Löwdin's projections of the states", "program": "our DFT code", "known_error": "In our tests on 61 crystals, our DFT code and VASP agreed within 0.05 eV on a centre and 1 point on a share nine times in ten, but another choice of orbitals often changes a share by 10 to 60% of itself, and typically moves a centre by 0.1 eV, or by 0.3 for an early metal's d and 0.7 for a metal's p."}, "notes": ["Our DFT code projects the states on free atoms' orbitals, made orthogonal by Löwdin's method, and our own script averages over energy, so counts and shares are approximate.", "A shell's centre is the mean energy of the middle 80% of its filled states, over all its element's atoms, and its marks are the means around their 10% and 90% points. Its count includes its share of the bonds, so a formally empty shell has one too.", "Energies are from the Fermi level, and states are counted down to −12 eV. A shell may have gaps between its marks, so its centre is a mean and needn't be a level. Weight in a distant band can pull a mark far out, and the centre too.", "Densities of states are of both spins, and are converged to about 5%, except beside narrow peaks and in dips. Those at the Fermi level are averaged over about 0.1 eV, so beside a steep edge they take in its tail.", "The rest of the states lies in shells that aren't named, such as most elements' outer s, or in no orbital, as between the atoms. Most metals' empty p shells aren't projected on, so their neighbours' counts and shares take in part of that weight.", "These states are calculated without spin–orbit coupling, which would split Ir 5d."], "structure": {"cell": {"a": 8.09, "c": 3.816}, "sites": [["Ni", "2a", 0, 0, 0], ["Ir", "8h", 0.3329, 0.3329, 0], ["Ir", "8i", 0.3329, 0, 0]], "relaxed_in": "r²SCAN", "starting_structure": "a calculated one from the Alexandria database"}, "values": {"filled_shells": {"Ni 3d": {"electrons_per_atom": 8.8, "centre_eV": -2.14, "lower_mark_eV": -4.2, "upper_mark_eV": -0.8}, "Ir 5d": {"electrons_per_atom": 7.8, "centre_eV": -4.03, "lower_mark_eV": -7.0, "upper_mark_eV": -1.0}}, "states_at_the_fermi_level_per_eV_per_atom": 1.06, "mean_states_per_eV_per_atom_in_ranges_from_the_fermi_level": {"−1.5 to 0 eV": 0.95, "−0.3 to 0 eV": 0.92, "0 to 0.3 eV": 1.16, "0 to 1.5 eV": 1.02}, "shares_at_the_fermi_level_percent": {"Ir 5d": 84, "Ni 3d": 11, "the rest": 5}, "states_at_the_fermi_level_per_eV_per_atom_of_its_element": {"Ni 3d": 1.08, "Ir 5d": 1.01}}, "ground_state": {"method": "r²SCAN", "program": "our DFT code", "energy_above_hull_meV_per_atom": 33, "magnetic_order": "none"}, "notes_on_the_results": {"notes": ["Within 1.5 eV of the Fermi level the density of states, per eV and atom and averaged over about 0.1 eV, is highest (1.73) at +0.45 eV. It stays above half of that from −0.23 to +0.78 eV. Within 1.5 eV of the Fermi level it is lowest (0.47) at the upper end of that range."]}, "run_times": {"this_property": ["Our DFT code, r²SCAN single point with density of states (9 atoms, 10×10×10 k-mesh, 19×19×19 k-mesh for the density of states): 32 s on 16 vCPUs (AMD EPYC)."]}}